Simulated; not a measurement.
{"formula": "LaNiPdGa2", "space_group": "P4/nmm", "property": "relaxed structure and formation energy", "method": {"name": "r²SCAN", "program": "dft", "known_error": "On alloys and other crystals with few anions or none in our tests, it missed measured formation enthalpies by 0.05 eV per atom and volumes by 1.5% on average. Its competing phases and elements may have used any of our builds. Put on one zero, their energies agreed within 0.13 meV per atom in nine of ten, but about one magnetic run in fifty ended in another state."}, "notes": ["A learned potential took the relaxation's first steps, and DFT finished it. No distortion of lower symmetry was looked for, except any that an order of spins or orbitals brings, so the crystal may be unstable against one.", "The hull is built from a list of measured and predicted phases of these elements, in the same method. Most of those were relaxed by a learned potential and then loosely by DFT, which in a few left the potential's cell as it was.", "In our tests the cohesive energies of 22 transition metals missed by 0.4 eV per atom on average, and a compound carries its elements' errors in proportion.", "The states at the Fermi level are averaged over about 0.1 eV.", "A label such as Ga1 counts that element's sites, in the structure's order."], "structure": {"origin_choice": 2, "cell": {"a": 4.343, "c": 9.835}, "sites": [["La", "2c", 0.25, 0.25, 0.2386], ["Ni", "2a", 0.75, 0.25, 0], ["Pd", "2c", 0.25, 0.25, 0.6365], ["Ga", "2b", 0.75, 0.25, 0.5], ["Ga", "2c", 0.25, 0.25, 0.8948]], "relaxed_in": "r²SCAN", "before_relaxation": {"source": "a calculated one from the Open Quantum Materials Database", "space_group": "P4/nmm", "origin_choice": 2, "cell": {"a": 4.378, "c": 9.832}, "sites": [["La", "2c", 0.25, 0.25, 0.2384], ["Ni", "2a", 0.75, 0.25, 0], ["Pd", "2c", 0.25, 0.25, 0.6381], ["Ga", "2b", 0.75, 0.25, 0.5], ["Ga", "2c", 0.25, 0.25, 0.8949]]}}, "values": {"formation_energy_eV_per_atom": -0.713, "energy_above_hull_meV_per_atom": 14, "cohesive_energy_eV_per_atom": 4.39, "band_gap_eV": 0.0, "states_at_fermi_level_per_eV_per_atom": 0.63, "unenhanced_sommerfeld_coefficient_mJ_per_K2_per_mol_of_atoms": 1.49, "density_g_per_cm3": 7.94, "volume_Å3_per_atom": 18.55, "magnetic_order": "none", "dimensions_of_bonding": 3, "is_polar": false, "nearest_neighbours_Å": {"Ni–Ga": 2.41, "Pd–Ga": 2.54, "La–Ni": 3.2}, "neighbours": {"La": "4 Ni at 3.20 Å, 4 Pd at 3.31 Å and 9 Ga (4 at 3.34, 4 at 3.37 and 1 at 3.38 Å)", "Ni": "4 Ga at 2.41 Å, 4 Ni at 3.07 Å and 4 La at 3.20 Å", "Pd": "5 Ga (1 at 2.54 and 4 at 2.55 Å) and 4 La at 3.31 Å", "Ga1": "4 Pd at 2.55 Å, 4 Ga at 3.07 Å and 4 La at 3.37 Å", "Ga2": "4 Ni at 2.41 Å, 1 Pd at 2.54 Å and 5 La (4 at 3.34 and 1 at 3.38 Å)"}, "lowest_mixture_of_other_formulas": [{"formula": "LaNi2Ga3", "space_group": "Cmcm", "share_of_atoms": 0.6, "formation_energy_eV_per_atom": -0.612, "structure_is_by_analogy": true}, {"formula": "LaPd2Ga", "space_group": "Pnma", "share_of_atoms": 0.4, "formation_energy_eV_per_atom": -0.898, "structure_is_from": "the Materials Project"}], "energy_above_that_mixture_meV_per_atom": 14}, "notes_on_the_results": {"notes": ["The formation energy is relative to double hcp La, ferromagnetic fcc Ni, fcc Pd (ferromagnetic in r²SCAN, unlike the real metal; the moments lower that metal by about 10 meV per Pd atom) and α-Ga.", "Another structure of this formula, one built by analogy with a form of LaPdPtGa₂, in space group P4/nmm too but with its atoms arranged differently, lies 8 meV per atom below the crystal. That structure has a formation energy of −0.721 eV per atom and 18.4 Å³ per atom, and is listed with 10 atoms in its primitive cell. On its own mesh of k-points, that structure's gap is zero in r²SCAN.", "No lower state came from starting with parallel or opposed spins."]}, "run_times": {"relaxation_and_ground_state": ["The learned potential PET-OMat, first guess at the structure, which DFT may not use (10 atoms): 9 s on 4 vCPUs (AMD EPYC).", "r²SCAN single point, 9 runs (10 atoms): from 9 s (200 k-points, light settings) to 38 s (486 k-points) on 4 vCPUs (Intel Xeon), summing to 3.0 min.", "r²SCAN single point, 3 runs (20 atoms, spin-polarised, light settings): from 7 s (98 k-points) to 49 s (96 k-points) on 16 vCPUs, summing to 67 s.", "r²SCAN relaxation (10 atoms, 196 k-points, 4 steps): 18 s on 4 vCPUs (Intel Xeon).", "r²SCAN single point with band energies (10 atoms, 256 k-points, bands at 126 k-points): 6 s on 16 vCPUs (AMD EPYC).", "Together these used 33 vCPU-minutes."]}}